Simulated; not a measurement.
{"formula": "Mg2Co5NiB2", "space_group": "P4/mbm", "property": "magnetic ground state among collinear orders", "method": {"name": "r²SCAN", "program": "dft", "known_error": "On metals of V to Ni other than oxides and halides in our tests, it told rightly whether a magnet has a net moment or is an antiferromagnet in 82 of 96, made strong magnets' net moments 14% too large on average, and gave moments to 13 of 22 that have no magnetic order. Its competing phases and elements may have used any of our builds. Put on one zero, their energies agreed within 0.13 meV per atom in nine of ten, but about one magnetic run in fifty ended in another state."}, "notes": ["The moments are spins alone, and a site's is that within a sphere whose radius is about 0.4 of its atom's shortest bond.", "A label such as Co1 counts that element's sites, in the structure's order.", "Moments that are too large can reverse the polarisation's sign, as they do in iron.", "r²SCAN puts the magnetic metals Cr, Fe and Co too low in energy beside many of their compounds, so one that has been made can seem unstable, most of all where that element is among its competing phases.", "In our tests r²SCAN made most magnetic metals' net moments too large, a few by over half. A weak moment can be several times too large, and even a large one may not be real."], "caution": "Some of these results are doubtful; see the notes after them.", "values": {"magnetic_order": "ferrimagnetic", "kind_of_order_is_decided_in_this_method": true, "net_moment_μB_per_formula_unit": 4.09, "magnetisation_T": 0.45, "site_moments_μB": {"Co1": -0.63, "Co2": 1.11, "Ni": 0.85, "B": -0.06}, "spin_polarisation_at_fermi_level_percent": -45, "list_of_orders": [{"order": "the ground state's order (spins opposed in none of the Co2–Ni pairs at 2.42 Å, all of the Co1–Co2 pairs at 2.51 Å and none of the Co1–Co1 pairs at 6.09 Å)", "energy_meV_per_magnetic_atom": 0}, {"order": "spins opposed in none of the Co2–Ni pairs at 2.42 Å, half of the Co1–Co2 pairs at 2.51 Å and none of the Co1–Co1 pairs at 6.09 Å", "energy_meV_per_magnetic_atom": 12.3}, {"order": "spins opposed in none of the Co2–Ni pairs at 2.42 Å, half of the Co1–Co2 pairs at 2.51 Å and all of the Co1–Co1 pairs at 6.09 Å", "energy_meV_per_magnetic_atom": 13.6}]}, "structure": {"cell": {"a": 8.61, "c": 2.843}, "sites": [["Mg", "4g", 0.1759, 0.6759, 0], ["Co", "2c", 0, 0.5, 0.5], ["Co", "8j", 0.069, 0.2173, 0.5], ["Ni", "2a", 0, 0, 0], ["B", "4g", 0.3766, 0.8766, 0]], "relaxed_in": "r²SCAN", "starting_structure": "a calculated one from the Alexandria database"}, "ground_state": {"method": "r²SCAN", "program": "dft", "energy_above_hull_meV_per_atom": 126}, "notes_on_the_results": {"notes": ["By their coarse meshes of k-points, the list's energies can be several meV off.", "The polarisation is averaged over about 0.1 eV, and is negative since it favours the minority spin.", "Spins are parallel out to 2.42 Å, and opposed in all of the Co1–Co2 pairs at 2.51 Å and in none of the Co2–Co2 pairs at 2.60 Å.", "This is the lowest state found from 56 collinear starts. The list's distances and energies, per Co or Ni atom, are from rougher runs with fewer k-points, on the structure relaxed from parallel spins. Some spins of a parallel start turned over by themselves, so there is no relaxed parallel state to compare with. The list leaves out further states, from +17.3 up."]}}